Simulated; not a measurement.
{"formula": "LiZnPO4", "space_group": "Cc", "property": "relaxed structure and ground state", "method": {"name": "RPBE", "program": "dft", "in_general": "The crystal is relaxed with density functional theory in a plane-wave PAW code, using RPBE, a GGA functional, with spin. DFT starts from a learned potential's guess (PET-MAD or PET-OMat) where that lies near the starting structure, and from the starting structure too where the guess goes far. A few collinear magnetic orders are tried wherever a moment survives, and the relaxation keeps the starting symmetry unless such an order lowers it. All this is at 0 K, for perfectly ordered crystals, without zero-point energy, spin–orbit coupling, a Hubbard U or long-range dispersion forces."}, "values": {"volume_Å3_per_atom": 13.07, "density_g_per_cm3": 3.04, "formation_energy_eV_per_atom": -2.016, "band_gap_eV": 4.22, "least_direct_gap_eV": 4.25, "magnetic_order": "none"}, "structure": {"cell": {"a": 17.731, "b": 10.027, "c": 17.635, "beta": 110.95}, "sites": [["Li", "4a", 0, 0.0257, 0], ["Li", "4a", 0.0271, 0.4461, 0.4983], ["Li", "4a", 0.0325, 0.3147, 0.7479], ["Li", "4a", 0.0631, 0.2164, 0.2498], ["Li", "4a", 0.2462, 0.278, 0.9977], ["Li", "4a", 0.2801, 0.1992, 0.4988], ["Li", "4a", 0.2829, 0.065, 0.7486], ["Li", "4a", 0.3126, 0.4652, 0.2495], ["Zn", "4a", 0.1228, 0.2187, 0.6228], ["Zn", "4a", 0.1534, 0.3102, 0.1233], ["Zn", "4a", 0.1589, 0.4446, 0.3735], ["Zn", "4a", 0.1826, 0.0276, 0.8723], ["Zn", "4a", 0.3733, 0.0304, 0.1226], ["Zn", "4a", 0.4026, 0.4375, 0.6236], ["Zn", "4a", 0.4064, 0.3024, 0.8733], ["Zn", "4a", 0.4358, 0.2205, 0.3738], ["P", "4a", 0.191, 0.0261, 0.0609], ["P", "4a", 0.2163, 0.4455, 0.5618], ["P", "4a", 0.2178, 0.3037, 0.8105], ["P", "4a", 0.2459, 0.2215, 0.3119], ["P", "4a", 0.4389, 0.2772, 0.0607], ["P", "4a", 0.468, 0.1962, 0.5624], ["P", "4a", 0.4698, 0.0542, 0.8106], ["P", "4a", 0.4939, 0.4729, 0.312], ["O", "4a", 0.0059, 0.181, 0.8245], ["O", "4a", 0.0166, 0.2562, 0.6359], ["O", "4a", 0.0433, 0.3951, 0.077], ["O", "4a", 0.0481, 0.3616, 0.3256], ["O", "4a", 0.0713, 0.0331, 0.3022], ["O", "4a", 0.1152, 0.0383, 0.5716], ["O", "4a", 0.1399, 0.358, 0.5497], ["O", "4a", 0.1455, 0.4017, 0.7955], ["O", "4a", 0.1694, 0.2556, 0.2358], ["O", "4a", 0.1764, 0.1797, 0.0482], ["O", "4a", 0.199, 0.4678, 0.9833], ["O", "4a", 0.208, 0.0338, 0.4867], ["O", "4a", 0.2016, 0.2098, 0.7356], ["O", "4a", 0.2276, 0.2127, 0.8858], ["O", "4a", 0.2336, 0.4575, 0.1356], ["O", "4a", 0.2318, 0.2846, 0.3872], ["O", "4a", 0.2556, 0.0673, 0.3245], ["O", "4a", 0.2677, -0.0039, 0.1378], ["O", "4a", 0.2919, 0.3547, 0.5765], ["O", "4a", 0.2967, 0.3866, 0.8263], ["O", "4a", 0.3235, 0.2789, 0.3013], ["O", "4a", 0.3636, 0.213, 0.0725], ["O", "4a", 0.3913, 0.1086, 0.5487], ["O", "4a", 0.3965, 0.1502, 0.796], ["O", "4a", 0.4179, 0.495, 0.7352], ["O", "4a", 0.4262, 0.4314, 0.0495], ["O", "4a", 0.4525, 0.2202, 0.9838], ["O", "4a", 0.4529, 0.0397, 0.2355], ["O", "4a", 0.4534, 0.2866, 0.486], ["O", "4a", 0.4823, 0.0358, 0.387], ["O", "4a", 0.4774, 0.4647, 0.8861], ["O", "4a", 0.4837, 0.2911, 0.6371]], "relaxed_in": "RPBE", "starting_structure": "a measured one from the Crystallography Open Database", "before_relaxation": {"space_group": "Cc", "cell": {"a": 17.266, "b": 9.738, "c": 17.092, "beta": 111.03}, "sites": [["Li", "4a", 0, 0.031, 0], ["Li", "4a", 0.0293, 0.44, 0.4989], ["Li", "4a", 0.0356, 0.319, 0.7464], ["Li", "4a", 0.0679, 0.215, 0.2484], ["Li", "4a", 0.2471, 0.285, 0.9992], ["Li", "4a", 0.2838, 0.191, 0.4938], ["Li", "4a", 0.2854, 0.071, 0.7476], ["Li", "4a", 0.3157, 0.46, 0.2483], ["Zn", "4a", 0.1221, 0.2136, 0.6281], ["Zn", "4a", 0.1544, 0.3172, 0.1271], ["Zn", "4a", 0.1615, 0.4375, 0.3762], ["Zn", "4a", 0.187, 0.0344, 0.8756], ["Zn", "4a", 0.3726, 0.036, 0.1266], ["Zn", "4a", 0.4036, 0.4303, 0.6276], ["Zn", "4a", 0.4088, 0.3107, 0.8759], ["Zn", "4a", 0.4402, 0.2149, 0.3765], ["P", "4a", 0.1895, 0.0307, 0.0626], ["P", "4a", 0.2177, 0.4367, 0.5641], ["P", "4a", 0.2205, 0.3113, 0.8123], ["P", "4a", 0.2504, 0.2164, 0.3139], ["P", "4a", 0.4376, 0.283, 0.0622], ["P", "4a", 0.4686, 0.188, 0.5646], ["P", "4a", 0.4713, 0.0624, 0.8121], ["P", "4a", 0.4988, 0.4687, 0.3136], ["O", "4a", 0.0114, 0.1869, 0.8271], ["O", "4a", 0.0153, 0.2495, 0.6387], ["O", "4a", 0.0448, 0.4043, 0.0798], ["O", "4a", 0.0503, 0.352, 0.3279], ["O", "4a", 0.0768, 0.0291, 0.3028], ["O", "4a", 0.1136, 0.0322, 0.5742], ["O", "4a", 0.1401, 0.3489, 0.5498], ["O", "4a", 0.1464, 0.4101, 0.7956], ["O", "4a", 0.1727, 0.2503, 0.2373], ["O", "4a", 0.1744, 0.1859, 0.0493], ["O", "4a", 0.2001, 0.472, 0.9823], ["O", "4a", 0.2051, 0.033, 0.4848], ["O", "4a", 0.2047, 0.2149, 0.737], ["O", "4a", 0.2314, 0.217, 0.8909], ["O", "4a", 0.2351, 0.465, 0.1395], ["O", "4a", 0.2383, 0.283, 0.3922], ["O", "4a", 0.2611, 0.0607, 0.3275], ["O", "4a", 0.2669, 0.0009, 0.141], ["O", "4a", 0.2934, 0.3449, 0.5796], ["O", "4a", 0.2993, 0.397, 0.8293], ["O", "4a", 0.328, 0.2743, 0.3016], ["O", "4a", 0.361, 0.2195, 0.0747], ["O", "4a", 0.391, 0.1002, 0.5491], ["O", "4a", 0.3967, 0.1595, 0.7953], ["O", "4a", 0.4207, 0.4997, 0.7369], ["O", "4a", 0.4252, 0.4388, 0.0495], ["O", "4a", 0.453, 0.226, 0.9884], ["O", "4a", 0.4561, 0.0346, 0.237], ["O", "4a", 0.4561, 0.277, 0.4912], ["O", "4a", 0.4825, 0.024, 0.3884], ["O", "4a", 0.4821, 0.473, 0.888], ["O", "4a", 0.4835, 0.2826, 0.6402]]}}, "measured": ["The calculation began from the structure of COD 1529902 (Comptes Rendus Hebdomadaires des Seances de l'Academie des Sciences, Serie C, Sciences Chimiques (1966-) 309 199 1989)."], "notes_on_the_results": {"notes": ["Relaxed LiZnPO₄: space group Cc, 112 atoms in the primitive cell, 13.07 Å³ per atom, 3.04 g/cm³", "Neighbours: Li1, Li3, Li4, Li5, Li6, Li7 and Li8 have 4 O at 1.97 to 2.13 Å [LiO₄, with angles of 99 to 129°]. Li2 has 4 O at 2.04 to 2.09 Å [LiO₄, with angles of 99 to 129°]. Zn1, Zn2, Zn3, Zn4, Zn5, Zn6, Zn7 and Zn8 have 4 O at 1.97 to 2.03 Å [ZnO₄ tetrahedron, angles 100 to 128°]. P1, P2, P3, P4, P5, P6, P7 and P8 have 4 O at 1.56 to 1.57 Å. O1, O2, O3, O4, O5, O6, O7, O8, O9, O10, O11, O12, O13, O14, O15, O16, O17, O18, O19, O20, O21, O22, O23, O24, O25, O26, O27, O28, O29, O30, O31 and O32 have 1 P at 1.56 to 1.57 Å, 1 Zn at 1.97 to 2.03 Å and 1 Li at 1.97 to 2.13 Å. The shortest Li–Zn distance is 3.18 Å.", "Formation energy: −2.016 eV per atom, from bcc Li (space group Im-3m), hcp Zn (space group P6_3/mmc), black P (space group Cmce; measured enthalpies usually start from red P or else from white P, which lies higher) and O₂ molecules.", "Magnetism: no moments survive from a start with parallel spins.", "Band gap (RPBE): 4.22 eV, indirect, from a point near k = (0, 0.4, 0) to Γ. At their nearest, the two edges' k-points lie 0.25 Å⁻¹ apart. The least direct gap is 4.25 eV, at Γ. Here k is in the reciprocal axes of the conventional cell."]}, "run_times": {"this_calculation": ["The learned potential PET-MAD, first guess at the structure, which DFT may not use (112 atoms): 46 s on 4 vCPUs (AMD EPYC).", "RPBE single point, 2 runs (112 atoms): 63 s (15 k-points, spin-polarised) and 64 s (30 k-points) on 16 vCPUs.", "RPBE relaxation (112 atoms, 15 k-points, 6 steps): 88 s on 16 vCPUs (Intel Xeon).", "RPBE single point with band energies, 2 runs (112 atoms, 9 k-points): 46 s (bands at 13 k-points) and 60 s (bands at 15 k-points) on 16 vCPUs.", "Together these used 89 vCPU-minutes."]}}